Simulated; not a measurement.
{"material": "amorphous Ga₀.₉La₀.₁O₁.₅ on 4H-SiC", "family": "amorphous insulators on GaN and silicon carbide", "design": {"channel": "4H-SiC", "host": "Ga", "guest": "La", "share": 0.1, "nitrogen": 0}, "what": "one periodic stack of amorphous Ga₀.₉La₀.₁O₁.₅ and 4H-SiC(0001), with two interfaces", "formula": "Ga40La4C120H24O78Si120", "method": "Quenched from the melt with the learned potential PET-MAD, and partly relaxed in r²SCAN with the channel's inner planes held. The barriers use this stack's line-up, HSE06 edges for the channel, and dielectric-dependent PBE0 edges for the vibrating glass. The channel is two mirrored halves, whose backs are capped with hydrogen and face each other across a gap.", "check_against_measurements": {"summary": "Barriers for holes were compared with 18 photoemission values from three groups, mostly of simple oxides on GaN. A change of insulator within one group's values was 0.63 eV off, against 1.03 eV for predicting no change, but among the metal oxides alone it was hardly better than predicting no change. Barriers for electrons failed the same check (1.6 eV off, no better than no change), and oxynitrides, the interface's own dipole and the other properties are unchecked.", "properties": {"barrier for holes": {"bar": "missed, with an error in a change of 0.63 eV, where 0.5 was allowed and predicting no change gives 1.03", "least_change_taken_as_resolved": "0.65 eV"}}, "failed": {"barrier for electrons": "an error in a change of 1.63 eV, against a bar of 0.50 and 1.60 for predicting no change"}}, "known_limit": "Against 12 measured cases on GaN and SiC, ten of this method's conduction edges were within about 0.8 eV, as often high as low. MgO's was about 3 eV too low, and that of an oxide of Al and Ti 1.5 eV too high. So a change in the barrier for electrons between insulators was no better than predicting none.", "caveats": ["By our own rule, a cell is partly crystallised if its cations' strongest Bragg peak is over half a perfect crystal's. Glassy ones have 0.15 to 0.4 of it, and some lie between.", "The hybrid's gaps of these glasses can miss those of real films by about 2 eV either way. Silica's is 9.9 eV against a measured 8.9 (Afanas'ev and Stesmans, 2000), and MgO's barriers on GaN are 2.3 eV for holes and 0.1 for electrons, against a measured 1.2 and 2.8 (Supardan and colleagues, 2019)."], "quench_ps": 14.4, "partly_crystallised": false, "strongest_bragg_peak_of_the_cations": 0.293, "barriers_ev": {"electrons": -0.326, "holes": 2.112}, "r2scan_gap_at_one_k_point_ev": 2.588, "largest_force_left_ev_angstrom": 0.104, "structure_from_learned_potential": {"lattice_angstrom": [[9.228, 5.328, 0.0], [-9.228, 5.328, 0.0], [0.0, 0.0, 44.879]], "sites_fractional": [["Si", 0.9998, 0.5012, 0.6104], ["Si", 0.1674, 0.8403, 0.6103], ["Si", 0.0016, 0.0042, 0.6102], ["Si", 0.1684, 0.3344, 0.6105], ["Si", 0.3355, 0.67, 0.6107], ["Si", 0.3338, 0.1696, 0.6094], ["Si", 0.497, 0.4997, 0.6113], ["Si", 0.6666, 0.8408, 0.6115], ["Si", 0.4979, 0.9998, 0.61], ["Si", 0.6686, 0.341, 0.6107], ["Si", 0.8354, 0.6711, 0.6092], ["Si", 0.838, 0.1713, 0.6129], ["C", 0.1675, 0.6706, 0.5976], ["C", 0.3344, 0.0038, 0.5957], ["C", 0.1672, 0.169, 0.5962], ["C", 0.3327, 0.5017, 0.5967], ["C", 0.5002, 0.8352, 0.5959], ["C", 0.5004, 0.3362, 0.5963], ["C", 0.6649, 0.6697, 0.5981], ["C", 0.8348, 0.0045, 0.5973], ["C", 0.6693, 0.1704, 0.5987], ["C", 0.8351, 0.5037, 0.5958], ["C", 0.0006, 0.8381, 0.5959], ["C", 0.0018, 0.335, 0.5971], ["Si", 0.1668, 0.6674, 0.555], ["Si", 0.3335, 0.0005, 0.5542], ["Si", 0.1665, 0.167, 0.5543], ["Si", 0.3331, 0.5002, 0.5546], ["Si", 0.5, 0.8334, 0.5544], ["Si", 0.5002, 0.3339, 0.5544], ["Si", 0.6658, 0.6671, 0.5551], ["Si", 0.8334, 0.0009, 0.5549], ["Si", 0.6675, 0.1674, 0.5554], ["Si", 0.8336, 0.5004, 0.5542], ["Si", 0.0002, 0.8343, 0.5542], ["Si", 0.0, 0.3332, 0.5548], ["C", 0.1667, 0.5, 0.5406], ["C", 0.3333, 0.8333, 0.5406], ["C", 0.1667, 1.0, 0.5406], ["C", 0.3333, 0.3333, 0.5406], ["C", 0.5, 0.6667, 0.5406], ["C", 0.5, 0.1667, 0.5406], ["C", 0.6667, 0.5, 0.5406], ["C", 0.8333, 0.8333, 0.5406], ["C", 0.6667, 1.0, 0.5406], ["C", 0.8333, 0.3333, 0.5406], ["C", 0.0, 0.6667, 0.5406], ["C", 0.0, 0.1667, 0.5406], ["Si", 0.1667, 0.5, 0.4984], ["Si", 0.3333, 0.8333, 0.4984], ["Si", 0.1667, 1.0, 0.4984], ["Si", 0.3333, 0.3333, 0.4984], ["Si", 0.5, 0.6667, 0.4984], ["Si", 0.5, 0.1667, 0.4984], ["Si", 0.6667, 0.5, 0.4984], ["Si", 0.8333, 0.8333, 0.4984], ["Si", 0.6667, 1.0, 0.4984], ["Si", 0.8333, 0.3333, 0.4984], ["Si", 0.0, 0.6667, 0.4984], ["Si", 0.0, 0.1667, 0.4984], ["C", 0.1667, 0.6667, 0.4844], ["C", 0.3333, 0.0, 0.4844], ["C", 0.1667, 0.1667, 0.4844], ["C", 0.3333, 0.5, 0.4844], ["C", 0.5, 0.8333, 0.4844], ["C", 0.5, 0.3333, 0.4844], ["C", 0.6667, 0.6667, 0.4844], ["C", 0.8333, 0.0, 0.4844], ["C", 0.6667, 0.1667, 0.4844], ["C", 0.8333, 0.5, 0.4844], ["C", 0.0, 0.8333, 0.4844], ["C", 0.0, 0.3333, 0.4844], ["Si", 0.1667, 0.6667, 0.4423], ["Si", 0.3333, 0.0, 0.4423], ["Si", 0.1667, 0.1667, 0.4423], ["Si", 0.3333, 0.5, 0.4423], ["Si", 0.5, 0.8333, 0.4423], ["Si", 0.5, 0.3333, 0.4423], ["Si", 0.6667, 0.6667, 0.4423], ["Si", 0.8333, 0.0, 0.4423], ["Si", 0.6667, 0.1667, 0.4423], ["Si", 0.8333, 0.5, 0.4423], ["Si", 0.0, 0.8333, 0.4423], ["Si", 0.0, 0.3333, 0.4423], ["C", 1.0, 0.5, 0.4284], ["C", 0.1667, 0.8333, 0.4284], ["C", 0.0, 0.0, 0.4284], ["C", 0.1667, 0.3333, 0.4284], ["C", 0.3333, 0.6667, 0.4284], ["C", 0.3333, 0.1667, 0.4284], ["C", 0.5, 0.5, 0.4284], ["C", 0.6667, 0.8333, 0.4284], ["C", 0.5, 1.0, 0.4284], ["C", 0.6667, 0.3333, 0.4284], ["C", 0.8333, 0.6667, 0.4284], ["C", 0.8333, 0.1667, 0.4284], ["Si", 1.0, 0.5, 0.3862], ["Si", 0.1667, 0.8333, 0.3862], ["Si", 0.0, 0.0, 0.3862], ["Si", 0.1667, 0.3333, 0.3862], ["Si", 0.3333, 0.6667, 0.3862], ["Si", 0.3333, 0.1667, 0.3862], ["Si", 0.5, 0.5, 0.3862], ["Si", 0.6667, 0.8333, 0.3862], ["Si", 0.5, 1.0, 0.3862], ["Si", 0.6667, 0.3333, 0.3862], ["Si", 0.8333, 0.6667, 0.3862], ["Si", 0.8333, 0.1667, 0.3862], ["C", 0.1667, 0.6667, 0.3722], ["C", 0.3333, 0.0, 0.3722], ["C", 0.1667, 0.1667, 0.3722], ["C", 0.3333, 0.5, 0.3722], ["C", 0.5, 0.8333, 0.3722], ["C", 0.5, 0.3333, 0.3722], ["C", 0.6667, 0.6667, 0.3722], ["C", 0.8333, 0.0, 0.3722], ["C", 0.6667, 0.1667, 0.3722], ["C", 0.8333, 0.5, 0.3722], ["C", 0.0, 0.8333, 0.3722], ["C", 0.0, 0.3333, 0.3722], ["H", 0.1667, 0.6667, 0.3483], ["H", 0.3333, 0.0, 0.3483], ["H", 0.1667, 0.1667, 0.3483], ["H", 0.3333, 0.5, 0.3483], ["H", 0.5, 0.8333, 0.3483], ["H", 0.5, 0.3333, 0.3483], ["H", 0.6667, 0.6667, 0.3483], ["H", 0.8333, 0.0, 0.3483], ["H", 0.6667, 0.1667, 0.3483], ["H", 0.8333, 0.5, 0.3483], ["H", 0.0, 0.8333, 0.3483], ["H", 0.0, 0.3333, 0.3483], ["Si", 0.9976, 0.5006, 0.9992], ["Si", 0.1661, 0.8325, 0.0005], ["Si", 0.002, 0.9975, 0.0007], ["Si", 0.1666, 0.3347, 0.9995], ["Si", 0.3317, 0.6674, 0.9994], ["Si", 0.3351, 0.1675, 0.9994], ["Si", 0.496, 0.4986, 0.9989], ["Si", 0.6669, 0.8352, 0.9985], ["Si", 0.5026, 0.0022, 0.9998], ["Si", 0.6667, 0.3361, 0.9991], ["Si", 0.8316, 0.6638, 0.0011], ["Si", 0.8372, 0.1678, 0.0001], ["C", 0.166, 0.6666, 0.0137], ["C", 0.3346, 0.0006, 0.0133], ["C", 0.1682, 0.1679, 0.0134], ["C", 0.3327, 0.5014, 0.0136], ["C", 0.4997, 0.8344, 0.0132], ["C", 0.4994, 0.3342, 0.0135], ["C", 0.6638, 0.6664, 0.0127], ["C", 0.8346, 0.9994, 0.0139], ["C", 0.6684, 0.1684, 0.0132], ["C", 0.8319, 0.4984, 0.0146], ["C", 0.9998, 0.8313, 0.0147], ["C", 0.001, 0.3349, 0.0136], ["Si", 0.1664, 0.6665, 0.0559], ["Si", 0.3338, 0.0002, 0.0559], ["Si", 0.1671, 0.1672, 0.0558], ["Si", 0.3332, 0.5003, 0.0558], ["Si", 0.5, 0.8336, 0.0557], ["Si", 0.5, 0.3338, 0.0558], ["Si", 0.6657, 0.6666, 0.0555], ["Si", 0.8334, 0.9996, 0.0559], ["Si", 0.667, 0.1671, 0.0557], ["Si", 0.833, 0.4994, 0.0562], ["Si", 0.9999, 0.8328, 0.0564], ["Si", 0.0002, 0.3337, 0.0558], ["C", 0.1667, 0.5, 0.07], ["C", 0.3333, 0.8333, 0.07], ["C", 0.1667, 1.0, 0.07], ["C", 0.3333, 0.3333, 0.07], ["C", 0.5, 0.6667, 0.07], ["C", 0.5, 0.1667, 0.07], ["C", 0.6667, 0.5, 0.07], ["C", 0.8333, 0.8333, 0.07], ["C", 0.6667, 1.0, 0.07], ["C", 0.8333, 0.3333, 0.07], ["C", 0.0, 0.6667, 0.07], ["C", 0.0, 0.1667, 0.07], ["Si", 0.1667, 0.5, 0.1122], ["Si", 0.3333, 0.8333, 0.1122], ["Si", 0.1667, 1.0, 0.1122], ["Si", 0.3333, 0.3333, 0.1122], ["Si", 0.5, 0.6667, 0.1122], ["Si", 0.5, 0.1667, 0.1122], ["Si", 0.6667, 0.5, 0.1122], ["Si", 0.8333, 0.8333, 0.1122], ["Si", 0.6667, 1.0, 0.1122], ["Si", 0.8333, 0.3333, 0.1122], ["Si", 0.0, 0.6667, 0.1122], ["Si", 0.0, 0.1667, 0.1122], ["C", 0.1667, 0.6667, 0.1263], ["C", 0.3333, 0.0, 0.1263], ["C", 0.1667, 0.1667, 0.1263], ["C", 0.3333, 0.5, 0.1263], ["C", 0.5, 0.8333, 0.1263], ["C", 0.5, 0.3333, 0.1263], ["C", 0.6667, 0.6667, 0.1263], ["C", 0.8333, 0.0, 0.1263], ["C", 0.6667, 0.1667, 0.1263], ["C", 0.8333, 0.5, 0.1263], ["C", 0.0, 0.8333, 0.1263], ["C", 0.0, 0.3333, 0.1263], ["Si", 0.1667, 0.6667, 0.1683], ["Si", 0.3333, 0.0, 0.1683], ["Si", 0.1667, 0.1667, 0.1683], ["Si", 0.3333, 0.5, 0.1683], ["Si", 0.5, 0.8333, 0.1683], ["Si", 0.5, 0.3333, 0.1683], ["Si", 0.6667, 0.6667, 0.1683], ["Si", 0.8333, 0.0, 0.1683], ["Si", 0.6667, 0.1667, 0.1683], ["Si", 0.8333, 0.5, 0.1683], ["Si", 0.0, 0.8333, 0.1683], ["Si", 0.0, 0.3333, 0.1683], ["C", 1.0, 0.5, 0.1822], ["C", 0.1667, 0.8333, 0.1822], ["C", 0.0, 0.0, 0.1822], ["C", 0.1667, 0.3333, 0.1822], ["C", 0.3333, 0.6667, 0.1822], ["C", 0.3333, 0.1667, 0.1822], ["C", 0.5, 0.5, 0.1822], ["C", 0.6667, 0.8333, 0.1822], ["C", 0.5, 1.0, 0.1822], ["C", 0.6667, 0.3333, 0.1822], ["C", 0.8333, 0.6667, 0.1822], ["C", 0.8333, 0.1667, 0.1822], ["Si", 1.0, 0.5, 0.2244], ["Si", 0.1667, 0.8333, 0.2244], ["Si", 0.0, 0.0, 0.2244], ["Si", 0.1667, 0.3333, 0.2244], ["Si", 0.3333, 0.6667, 0.2244], ["Si", 0.3333, 0.1667, 0.2244], ["Si", 0.5, 0.5, 0.2244], ["Si", 0.6667, 0.8333, 0.2244], ["Si", 0.5, 1.0, 0.2244], ["Si", 0.6667, 0.3333, 0.2244], ["Si", 0.8333, 0.6667, 0.2244], ["Si", 0.8333, 0.1667, 0.2244], ["C", 0.1667, 0.6667, 0.2385], ["C", 0.3333, 0.0, 0.2385], ["C", 0.1667, 0.1667, 0.2385], ["C", 0.3333, 0.5, 0.2385], ["C", 0.5, 0.8333, 0.2385], ["C", 0.5, 0.3333, 0.2385], ["C", 0.6667, 0.6667, 0.2385], ["C", 0.8333, 0.0, 0.2385], ["C", 0.6667, 0.1667, 0.2385], ["C", 0.8333, 0.5, 0.2385], ["C", 0.0, 0.8333, 0.2385], ["C", 0.0, 0.3333, 0.2385], ["H", 0.1667, 0.6667, 0.2623], ["H", 0.3333, 0.0, 0.2623], ["H", 0.1667, 0.1667, 0.2623], ["H", 0.3333, 0.5, 0.2623], ["H", 0.5, 0.8333, 0.2623], ["H", 0.5, 0.3333, 0.2623], ["H", 0.6667, 0.6667, 0.2623], ["H", 0.8333, 0.0, 0.2623], ["H", 0.6667, 0.1667, 0.2623], ["H", 0.8333, 0.5, 0.2623], ["H", 0.0, 0.8333, 0.2623], ["H", 0.0, 0.3333, 0.2623], ["O", 0.9055, 0.885, 0.915], ["O", 0.6412, 0.7328, 0.7451], ["O", 0.9997, 0.7349, 0.8076], ["Ga", 0.9382, 0.8862, 0.8758], ["Ga", 0.3773, 0.4056, 0.8701], ["Ga", 0.3099, 0.4978, 0.9407], ["O", 0.2721, 0.2593, 0.8402], ["O", 0.8046, 0.0922, 0.8382], ["Ga", 0.99, 0.8424, 0.6718], ["O", 0.9838, 0.4856, 0.6465], ["O", 0.7112, 0.5897, 0.7995], ["O", 0.0868, 0.8579, 0.8638], ["Ga", 0.9849, 0.3467, 0.6787], ["Ga", 0.0558, 0.4341, 0.7882], ["O", 0.1981, 0.6125, 0.7791], ["O", 0.3222, 0.6605, 0.9625], ["O", 0.475, 0.9788, 0.6458], ["Ga", 0.3726, 0.2987, 0.7366], ["La", 0.3288, 0.0391, 0.8648], ["O", 0.3476, 0.1673, 0.9624], ["O", 0.3024, 0.8844, 0.912], ["O", 0.2033, 0.5559, 0.9144], ["O", 0.1399, 0.6149, 0.8475], ["O", 0.6713, 0.4873, 0.9154], ["Ga", 0.8112, 0.0099, 0.6774], ["O", 0.8739, 0.5637, 0.7474], ["O", 0.0157, 0.305, 0.8735], ["Ga", 0.8562, 0.5327, 0.6701], ["Ga", 0.6976, 0.6037, 0.8401], ["Ga", 0.6634, 0.6872, 0.7046], ["O", 0.4762, 0.4796, 0.6479], ["O", 0.0075, 0.0111, 0.6474], ["O", 0.4825, 0.9363, 0.7533], ["Ga", 0.4996, 0.354, 0.9348], ["O", 0.1681, 0.3372, 0.9627], ["O", 0.4486, 0.1875, 0.9095], ["Ga", 0.7244, 0.4206, 0.7262], ["Ga", 0.4891, 0.8336, 0.6735], ["Ga", 0.9756, 0.8103, 0.9425], ["O", 0.666, 0.2284, 0.8628], ["O", 0.6648, 0.3491, 0.9627], ["O", 0.1619, 0.0114, 0.6921], ["Ga", 0.6349, 0.8962, 0.7599], ["Ga", 0.6789, 0.0092, 0.9445], ["Ga", 0.0892, 0.9276, 0.7915], ["O", 0.2825, 0.0225, 0.8052], ["O", 0.8299, 0.5555, 0.855], ["O", 0.3316, 0.1718, 0.6464], ["O", 0.9949, 0.6976, 0.6928], ["O", 0.556, 0.4328, 0.7476], ["O", 0.673, 0.371, 0.6466], ["O", 0.6645, 0.867, 0.6474], ["O", 0.4561, 0.9409, 0.8414], ["Ga", 0.5341, 0.0592, 0.7163], ["Ga", 0.1798, 0.704, 0.9325], ["O", 0.6458, 0.9821, 0.6985], ["O", 0.3331, 0.5424, 0.8589], ["Ga", 0.8169, 0.224, 0.8846], ["O", 0.488, 0.6681, 0.693], ["O", 0.1447, 0.841, 0.7568], ["O", 0.8394, 0.3823, 0.9051], ["O", 0.3367, 0.3264, 0.6957], ["Ga", 0.0182, 0.6832, 0.8467], ["Ga", 0.3764, 0.0372, 0.9379], ["O", 0.8029, 0.0712, 0.761], ["Ga", 0.0497, 0.1859, 0.8429], ["Ga", 0.5095, 0.3409, 0.6713], ["Ga", 0.2791, 0.3419, 0.8018], ["Ga", 0.1586, 0.177, 0.6746], ["O", 0.8576, 0.177, 0.6502], ["O", 0.4864, 0.1699, 0.6898], ["O", 0.8695, 0.4004, 0.7969], ["O", 0.0344, 0.0123, 0.7536], ["O", 0.0127, 0.9871, 0.9646], ["O", 0.3596, 0.1186, 0.7438], ["Ga", 0.6335, 0.0966, 0.8325], ["Ga", 0.8684, 0.5717, 0.7873], ["O", 0.1675, 0.8388, 0.9634], ["La", 0.3661, 0.7066, 0.819], ["O", 0.8346, 0.6597, 0.9649], ["O", 0.1672, 0.8643, 0.6462], ["O", 0.5128, 0.0106, 0.9616], ["O", 0.8405, 0.1608, 0.9635], ["Ga", 0.3327, 0.0028, 0.6697], ["O", 0.9942, 0.1698, 0.6984], ["O", 0.7715, 0.7953, 0.851], ["O", 0.8616, 0.4024, 0.6976], ["O", 0.664, 0.8481, 0.9622], ["O", 0.6065, 0.1501, 0.7952], ["O", 0.1737, 0.3294, 0.6478], ["O", 0.9925, 0.0126, 0.8143], ["O", 0.4723, 0.4847, 0.9619], ["Ga", 0.8376, 0.4957, 0.9382], ["O", 0.8516, 0.6795, 0.6454], ["O", 0.9982, 0.6738, 0.9195], ["O", 0.05, 0.0851, 0.8759], ["O", 0.4281, 0.5287, 0.7984], ["O", 0.1666, 0.4813, 0.6943], ["Ga", 0.331, 0.5089, 0.6738], ["O", 0.1035, 0.3282, 0.8127], ["Ga", 0.0043, 0.1668, 0.7459], ["Ga", 0.7765, 0.233, 0.7693], ["Ga", 0.701, 0.4066, 0.8816], ["La", 0.1269, 0.6443, 0.7273], ["O", 0.3488, 0.6688, 0.6471], ["Ga", 0.1552, 0.5005, 0.8758], ["La", 0.0194, 0.1446, 0.9257], ["O", 0.2325, 0.2931, 0.7614], ["O", 0.3432, 0.3818, 0.9113], ["O", 0.6248, 0.8354, 0.7995], ["O", 0.8315, 0.8516, 0.692], ["O", 0.9833, 0.3295, 0.7526], ["O", 0.6613, 0.2324, 0.7384], ["Ga", 0.4199, 0.0467, 0.7773], ["Ga", 0.7947, 0.9296, 0.8206], ["O", 0.3601, 0.8808, 0.6973], ["Ga", 0.1651, 0.9831, 0.7325], ["Ga", 0.5778, 0.5817, 0.7725], ["O", 0.7629, 0.0624, 0.9077], ["O", 0.5566, 0.4408, 0.8585], ["O", 0.9921, 0.5074, 0.9632], ["O", 0.6723, 0.5113, 0.6947]]}, "structure_after_r2scan": {"lattice_angstrom": [[9.228, 5.328, 0.0], [-9.228, 5.328, 0.0], [0.0, 0.0, 44.879]], "sites_fractional": [["Si", 0.9988, 0.498, 0.6102], ["Si", 0.166, 0.8362, 0.6103], ["Si", 1.0, 0.0002, 0.6101], ["Si", 0.1672, 0.3311, 0.6104], ["Si", 0.3345, 0.6666, 0.6106], ["Si", 0.3327, 0.1662, 0.6095], ["Si", 0.4959, 0.4961, 0.6116], ["Si", 0.6653, 0.8368, 0.6108], ["Si", 0.4966, 0.9962, 0.61], ["Si", 0.6673, 0.3374, 0.6106], ["Si", 0.8347, 0.6676, 0.6094], ["Si", 0.8355, 0.1678, 0.6121], ["C", 0.1666, 0.6675, 0.5976], ["C", 0.3332, 0.0008, 0.5959], ["C", 0.1661, 0.1658, 0.5963], ["C", 0.332, 0.4987, 0.5969], ["C", 0.4991, 0.8323, 0.5958], ["C", 0.4993, 0.3331, 0.5965], ["C", 0.6643, 0.6662, 0.5982], ["C", 0.8338, 0.0012, 0.597], ["C", 0.6671, 0.1673, 0.5984], ["C", 0.8339, 0.5006, 0.5959], ["C", 0.9994, 0.8347, 0.596], ["C", 0.0011, 0.3324, 0.5969], ["Si", 0.1667, 0.6669, 0.5549], ["Si", 0.3333, 0.0001, 0.5543], ["Si", 0.1664, 0.1664, 0.5543], ["Si", 0.3331, 0.4997, 0.5547], ["Si", 0.4997, 0.8329, 0.5543], ["Si", 0.4999, 0.3333, 0.5545], ["Si", 0.6656, 0.6663, 0.5551], ["Si", 0.8333, 0.0003, 0.5548], ["Si", 0.667, 0.1668, 0.5552], ["Si", 0.8334, 0.5, 0.5543], ["Si", 1.0, 0.8337, 0.5543], ["Si", 0.0001, 0.3329, 0.5547], ["C", 0.1667, 0.5, 0.5406], ["C", 0.3333, 0.8333, 0.5406], ["C", 0.1667, 1.0, 0.5406], ["C", 0.3333, 0.3333, 0.5406], ["C", 0.5, 0.6667, 0.5406], ["C", 0.5, 0.1667, 0.5406], ["C", 0.6667, 0.5, 0.5406], ["C", 0.8333, 0.8333, 0.5406], ["C", 0.6667, 1.0, 0.5406], ["C", 0.8333, 0.3333, 0.5406], ["C", 0.0, 0.6667, 0.5406], ["C", 0.0, 0.1667, 0.5406], ["Si", 0.1667, 0.5, 0.4984], ["Si", 0.3333, 0.8333, 0.4984], ["Si", 0.1667, 1.0, 0.4984], ["Si", 0.3333, 0.3333, 0.4984], ["Si", 0.5, 0.6667, 0.4984], ["Si", 0.5, 0.1667, 0.4984], ["Si", 0.6667, 0.5, 0.4984], ["Si", 0.8333, 0.8333, 0.4984], ["Si", 0.6667, 1.0, 0.4984], ["Si", 0.8333, 0.3333, 0.4984], ["Si", 0.0, 0.6667, 0.4984], ["Si", 0.0, 0.1667, 0.4984], ["C", 0.1667, 0.6667, 0.4844], ["C", 0.3333, 0.0, 0.4844], ["C", 0.1667, 0.1667, 0.4844], ["C", 0.3333, 0.5, 0.4844], ["C", 0.5, 0.8333, 0.4844], ["C", 0.5, 0.3333, 0.4844], ["C", 0.6667, 0.6667, 0.4844], ["C", 0.8333, 0.0, 0.4844], ["C", 0.6667, 0.1667, 0.4844], ["C", 0.8333, 0.5, 0.4844], ["C", 0.0, 0.8333, 0.4844], ["C", 0.0, 0.3333, 0.4844], ["Si", 0.1667, 0.6667, 0.4423], ["Si", 0.3333, 0.0, 0.4423], ["Si", 0.1667, 0.1667, 0.4423], ["Si", 0.3333, 0.5, 0.4423], ["Si", 0.5, 0.8333, 0.4423], ["Si", 0.5, 0.3333, 0.4423], ["Si", 0.6667, 0.6667, 0.4423], ["Si", 0.8333, 0.0, 0.4423], ["Si", 0.6667, 0.1667, 0.4423], ["Si", 0.8333, 0.5, 0.4423], ["Si", 0.0, 0.8333, 0.4423], ["Si", 0.0, 0.3333, 0.4423], ["C", 1.0, 0.5, 0.4284], ["C", 0.1667, 0.8333, 0.4284], ["C", 0.0, 0.0, 0.4284], ["C", 0.1667, 0.3333, 0.4284], ["C", 0.3333, 0.6667, 0.4284], ["C", 0.3333, 0.1667, 0.4284], ["C", 0.5, 0.5, 0.4284], ["C", 0.6667, 0.8333, 0.4284], ["C", 0.5, 1.0, 0.4284], ["C", 0.6667, 0.3333, 0.4284], ["C", 0.8333, 0.6667, 0.4284], ["C", 0.8333, 0.1667, 0.4284], ["Si", 1.0, 0.5, 0.3862], ["Si", 0.1667, 0.8333, 0.3862], ["Si", 0.0, 0.0, 0.3862], ["Si", 0.1667, 0.3333, 0.3862], ["Si", 0.3333, 0.6667, 0.3862], ["Si", 0.3333, 0.1667, 0.3862], ["Si", 0.5, 0.5, 0.3862], ["Si", 0.6667, 0.8333, 0.3862], ["Si", 0.5, 1.0, 0.3862], ["Si", 0.6667, 0.3333, 0.3862], ["Si", 0.8333, 0.6667, 0.3862], ["Si", 0.8333, 0.1667, 0.3862], ["C", 0.1667, 0.6667, 0.3722], ["C", 0.3333, 0.0, 0.3722], ["C", 0.1667, 0.1667, 0.3722], ["C", 0.3333, 0.5, 0.3722], ["C", 0.5, 0.8333, 0.3722], ["C", 0.5, 0.3333, 0.3722], ["C", 0.6667, 0.6667, 0.3722], ["C", 0.8333, 0.0, 0.3722], ["C", 0.6667, 0.1667, 0.3722], ["C", 0.8333, 0.5, 0.3722], ["C", 0.0, 0.8333, 0.3722], ["C", 0.0, 0.3333, 0.3722], ["H", 0.1667, 0.6667, 0.3483], ["H", 0.3333, 0.0, 0.3483], ["H", 0.1667, 0.1667, 0.3483], ["H", 0.3333, 0.5, 0.3483], ["H", 0.5, 0.8333, 0.3483], ["H", 0.5, 0.3333, 0.3483], ["H", 0.6667, 0.6667, 0.3483], ["H", 0.8333, 0.0, 0.3483], ["H", 0.6667, 0.1667, 0.3483], ["H", 0.8333, 0.5, 0.3483], ["H", 0.0, 0.8333, 0.3483], ["H", 0.0, 0.3333, 0.3483], ["Si", 0.998, 0.5001, 0.9997], ["Si", 0.166, 0.8322, 0.0009], ["Si", 0.0013, 0.997, 0.0008], ["Si", 0.1658, 0.3327, 0.0001], ["Si", 0.3312, 0.6662, 0.9999], ["Si", 0.3352, 0.1661, 0.9996], ["Si", 0.4959, 0.4976, 0.9995], ["Si", 0.6668, 0.8335, 0.9991], ["Si", 0.5028, 0.001, 0.0003], ["Si", 0.6664, 0.3355, 1.0], ["Si", 0.8326, 0.6646, 0.0012], ["Si", 0.8372, 0.1669, 0.0003], ["C", 0.1661, 0.6664, 0.0141], ["C", 0.3348, 0.9997, 0.0135], ["C", 0.1681, 0.1664, 0.0135], ["C", 0.3323, 0.5003, 0.0139], ["C", 0.4996, 0.8331, 0.0135], ["C", 0.4988, 0.333, 0.0139], ["C", 0.6643, 0.6653, 0.0129], ["C", 0.8344, 0.9987, 0.0141], ["C", 0.6686, 0.1678, 0.0134], ["C", 0.8322, 0.4987, 0.0148], ["C", 0.9999, 0.8314, 0.0149], ["C", 0.0007, 0.3341, 0.0138], ["Si", 0.1664, 0.6664, 0.056], ["Si", 0.3338, 1.0, 0.056], ["Si", 0.1671, 0.1668, 0.0558], ["Si", 0.3331, 0.5, 0.056], ["Si", 0.4998, 0.8332, 0.0558], ["Si", 0.4996, 0.3334, 0.0559], ["Si", 0.6659, 0.6663, 0.0556], ["Si", 0.8334, 0.9995, 0.056], ["Si", 0.6672, 0.167, 0.0558], ["Si", 0.8331, 0.4995, 0.0562], ["Si", 0.9999, 0.8327, 0.0564], ["Si", 0.0, 0.3334, 0.0559], ["C", 0.1667, 0.5, 0.07], ["C", 0.3333, 0.8333, 0.07], ["C", 0.1667, 1.0, 0.07], ["C", 0.3333, 0.3333, 0.07], ["C", 0.5, 0.6667, 0.07], ["C", 0.5, 0.1667, 0.07], ["C", 0.6667, 0.5, 0.07], ["C", 0.8333, 0.8333, 0.07], ["C", 0.6667, 1.0, 0.07], ["C", 0.8333, 0.3333, 0.07], ["C", 0.0, 0.6667, 0.07], ["C", 0.0, 0.1667, 0.07], ["Si", 0.1667, 0.5, 0.1122], ["Si", 0.3333, 0.8333, 0.1122], ["Si", 0.1667, 1.0, 0.1122], ["Si", 0.3333, 0.3333, 0.1122], ["Si", 0.5, 0.6667, 0.1122], ["Si", 0.5, 0.1667, 0.1122], ["Si", 0.6667, 0.5, 0.1122], ["Si", 0.8333, 0.8333, 0.1122], ["Si", 0.6667, 1.0, 0.1122], ["Si", 0.8333, 0.3333, 0.1122], ["Si", 0.0, 0.6667, 0.1122], ["Si", 0.0, 0.1667, 0.1122], ["C", 0.1667, 0.6667, 0.1263], ["C", 0.3333, 0.0, 0.1263], ["C", 0.1667, 0.1667, 0.1263], ["C", 0.3333, 0.5, 0.1263], ["C", 0.5, 0.8333, 0.1263], ["C", 0.5, 0.3333, 0.1263], ["C", 0.6667, 0.6667, 0.1263], ["C", 0.8333, 0.0, 0.1263], ["C", 0.6667, 0.1667, 0.1263], ["C", 0.8333, 0.5, 0.1263], ["C", 0.0, 0.8333, 0.1263], ["C", 0.0, 0.3333, 0.1263], ["Si", 0.1667, 0.6667, 0.1683], ["Si", 0.3333, 0.0, 0.1683], ["Si", 0.1667, 0.1667, 0.1683], ["Si", 0.3333, 0.5, 0.1683], ["Si", 0.5, 0.8333, 0.1683], ["Si", 0.5, 0.3333, 0.1683], ["Si", 0.6667, 0.6667, 0.1683], ["Si", 0.8333, 0.0, 0.1683], ["Si", 0.6667, 0.1667, 0.1683], ["Si", 0.8333, 0.5, 0.1683], ["Si", 0.0, 0.8333, 0.1683], ["Si", 0.0, 0.3333, 0.1683], ["C", 1.0, 0.5, 0.1822], ["C", 0.1667, 0.8333, 0.1822], ["C", 0.0, 0.0, 0.1822], ["C", 0.1667, 0.3333, 0.1822], ["C", 0.3333, 0.6667, 0.1822], ["C", 0.3333, 0.1667, 0.1822], ["C", 0.5, 0.5, 0.1822], ["C", 0.6667, 0.8333, 0.1822], ["C", 0.5, 1.0, 0.1822], ["C", 0.6667, 0.3333, 0.1822], ["C", 0.8333, 0.6667, 0.1822], ["C", 0.8333, 0.1667, 0.1822], ["Si", 1.0, 0.5, 0.2244], ["Si", 0.1667, 0.8333, 0.2244], ["Si", 0.0, 0.0, 0.2244], ["Si", 0.1667, 0.3333, 0.2244], ["Si", 0.3333, 0.6667, 0.2244], ["Si", 0.3333, 0.1667, 0.2244], ["Si", 0.5, 0.5, 0.2244], ["Si", 0.6667, 0.8333, 0.2244], ["Si", 0.5, 1.0, 0.2244], ["Si", 0.6667, 0.3333, 0.2244], ["Si", 0.8333, 0.6667, 0.2244], ["Si", 0.8333, 0.1667, 0.2244], ["C", 0.1667, 0.6667, 0.2385], ["C", 0.3333, 0.0, 0.2385], ["C", 0.1667, 0.1667, 0.2385], ["C", 0.3333, 0.5, 0.2385], ["C", 0.5, 0.8333, 0.2385], ["C", 0.5, 0.3333, 0.2385], ["C", 0.6667, 0.6667, 0.2385], ["C", 0.8333, 0.0, 0.2385], ["C", 0.6667, 0.1667, 0.2385], ["C", 0.8333, 0.5, 0.2385], ["C", 0.0, 0.8333, 0.2385], ["C", 0.0, 0.3333, 0.2385], ["H", 0.1667, 0.6667, 0.2623], ["H", 0.3333, 0.0, 0.2623], ["H", 0.1667, 0.1667, 0.2623], ["H", 0.3333, 0.5, 0.2623], ["H", 0.5, 0.8333, 0.2623], ["H", 0.5, 0.3333, 0.2623], ["H", 0.6667, 0.6667, 0.2623], ["H", 0.8333, 0.0, 0.2623], ["H", 0.6667, 0.1667, 0.2623], ["H", 0.8333, 0.5, 0.2623], ["H", 0.0, 0.8333, 0.2623], ["H", 0.0, 0.3333, 0.2623], ["O", 0.9385, 0.8978, 0.9128], ["O", 0.6381, 0.7084, 0.7449], ["O", 0.0216, 0.6914, 0.8094], ["Ga", 0.9491, 0.8916, 0.8726], ["Ga", 0.3805, 0.3786, 0.8717], ["Ga", 0.3131, 0.4908, 0.9419], ["O", 0.3107, 0.2324, 0.8421], ["O", 0.8185, 0.0761, 0.8299], ["Ga", 0.9897, 0.8333, 0.6722], ["O", 0.9827, 0.4806, 0.6464], ["O", 0.7311, 0.5797, 0.7998], ["O", 0.0956, 0.8585, 0.8619], ["Ga", 0.9837, 0.3394, 0.6764], ["Ga", 0.0753, 0.4061, 0.7856], ["O", 0.2117, 0.59, 0.7785], ["O", 0.3199, 0.6565, 0.9631], ["O", 0.4726, 0.9723, 0.6459], ["Ga", 0.3795, 0.2851, 0.7381], ["La", 0.3463, 0.0211, 0.8639], ["O", 0.3511, 0.1645, 0.9625], ["O", 0.3051, 0.8741, 0.9133], ["O", 0.2038, 0.5424, 0.9162], ["O", 0.1709, 0.6324, 0.8538], ["O", 0.6685, 0.4887, 0.9172], ["Ga", 0.8089, 0.9988, 0.6748], ["O", 0.8803, 0.534, 0.7496], ["O", 0.9979, 0.3089, 0.8741], ["Ga", 0.8522, 0.5235, 0.6701], ["Ga", 0.7055, 0.5946, 0.84], ["Ga", 0.6621, 0.6751, 0.704], ["O", 0.4734, 0.4722, 0.6483], ["O", 0.0044, 0.0043, 0.6476], ["O", 0.4829, 0.9195, 0.7525], ["Ga", 0.4999, 0.3465, 0.9361], ["O", 0.167, 0.3321, 0.9633], ["O", 0.4575, 0.1814, 0.9097], ["Ga", 0.7274, 0.4068, 0.7265], ["Ga", 0.4883, 0.8255, 0.673], ["Ga", 0.9859, 0.8119, 0.9422], ["O", 0.6718, 0.2167, 0.8624], ["O", 0.6641, 0.3496, 0.9637], ["O", 0.1638, 0.0011, 0.6918], ["Ga", 0.6288, 0.8721, 0.758], ["Ga", 0.6787, 0.0032, 0.9456], ["Ga", 0.0993, 0.8795, 0.7943], ["O", 0.2933, 0.9767, 0.8065], ["O", 0.8378, 0.5478, 0.8571], ["O", 0.3295, 0.1665, 0.6467], ["O", 0.9896, 0.6858, 0.6936], ["O", 0.5675, 0.4151, 0.749], ["O", 0.6704, 0.3645, 0.6468], ["O", 0.6625, 0.8595, 0.6469], ["O", 0.4816, 0.9233, 0.8429], ["Ga", 0.5351, 0.0478, 0.7157], ["Ga", 0.1803, 0.6933, 0.934], ["O", 0.6466, 0.9718, 0.6977], ["O", 0.3268, 0.508, 0.8596], ["Ga", 0.8052, 0.2201, 0.8895], ["O", 0.4867, 0.6595, 0.693], ["O", 0.1305, 0.825, 0.756], ["O", 0.8234, 0.3729, 0.9091], ["O", 0.3358, 0.3139, 0.6972], ["Ga", 0.0282, 0.6723, 0.8507], ["Ga", 0.3782, 0.0312, 0.938], ["O", 0.7939, 0.0503, 0.7584], ["Ga", 0.0092, 0.191, 0.8436], ["Ga", 0.5073, 0.3318, 0.6717], ["Ga", 0.303, 0.3201, 0.8069], ["Ga", 0.1623, 0.1679, 0.6737], ["O", 0.8524, 0.1706, 0.649], ["O", 0.4857, 0.1608, 0.6901], ["O", 0.8862, 0.3702, 0.7979], ["O", 0.0401, 0.0246, 0.747], ["O", 0.0111, 0.9864, 0.9646], ["O", 0.3625, 0.1009, 0.7449], ["Ga", 0.6479, 0.0855, 0.8321], ["Ga", 0.8762, 0.5377, 0.7897], ["O", 0.1672, 0.8375, 0.9637], ["La", 0.3741, 0.6858, 0.82], ["O", 0.8397, 0.664, 0.9647], ["O", 0.1648, 0.8567, 0.6464], ["O", 0.5138, 0.0077, 0.9623], ["O", 0.8407, 0.1577, 0.9637], ["Ga", 0.3307, 0.9936, 0.6699], ["O", 0.9874, 0.1609, 0.6948], ["O", 0.7767, 0.7876, 0.8498], ["O", 0.8603, 0.3915, 0.697], ["O", 0.6639, 0.8427, 0.9629], ["O", 0.6121, 0.1381, 0.7953], ["O", 0.1723, 0.3235, 0.6479], ["O", 0.9928, 0.9584, 0.8083], ["O", 0.4717, 0.4817, 0.9626], ["Ga", 0.8353, 0.4994, 0.9402], ["O", 0.8516, 0.6733, 0.6457], ["O", 0.0014, 0.6682, 0.9198], ["O", 0.0398, 0.0899, 0.8718], ["O", 0.4536, 0.5152, 0.8043], ["O", 0.164, 0.4719, 0.6935], ["Ga", 0.3298, 0.5024, 0.6733], ["O", 0.1247, 0.3169, 0.815], ["Ga", 0.9756, 0.1414, 0.738], ["Ga", 0.7795, 0.2161, 0.769], ["Ga", 0.7, 0.4053, 0.8836], ["La", 0.124, 0.628, 0.7271], ["O", 0.3477, 0.6632, 0.6471], ["Ga", 0.1648, 0.4927, 0.8775], ["La", 0.0243, 0.1431, 0.9256], ["O", 0.268, 0.2951, 0.767], ["O", 0.338, 0.3629, 0.9128], ["O", 0.6266, 0.8148, 0.7976], ["O", 0.8285, 0.8418, 0.6915], ["O", 0.9871, 0.311, 0.7507], ["O", 0.6649, 0.217, 0.7381], ["Ga", 0.4292, 0.0308, 0.7771], ["Ga", 0.8062, 0.9035, 0.8148], ["O", 0.3601, 0.8715, 0.6972], ["Ga", 0.1658, 0.9778, 0.733], ["Ga", 0.5858, 0.5627, 0.774], ["O", 0.7617, 0.0538, 0.9087], ["O", 0.5687, 0.4402, 0.8608], ["O", 0.9931, 0.5075, 0.9637], ["O", 0.6716, 0.5004, 0.6953]]}, "definitions": "The barrier for holes is the channel's valence edge less the insulator's, and that for electrons is the insulator's conduction edge less the channel's. By our own rule, the glass's valence edge passes over one filled level for every 20 anions, which in oxides usually puts it 0.2 to 0.7 eV under the highest, and with nitrogen can put it further. Its conduction edge passes over up to as many empty levels that are spread over fewer than ten atoms.", "run_times": ["r²SCAN and HSE06 on the channel's crystal (8 atoms): 8 s on 16 vCPUs (Intel Xeon).", "melt, quench and vibrations of the glass with PET-MAD, 6 runs (120 atoms): 1,755 to 3,401 s each on 4 vCPUs (AMD EPYC, Intel Xeon).", "r²SCAN relaxation of the glass in the DFT code, 6 runs (120 atoms): 153 to 1,069 s each on 16 vCPUs (AMD EPYC, Intel Xeon).", "levels of the glass in the DFT code, once with HSE06 and twice with dielectric-dependent PBE0, 6 runs (120 atoms): 466 to 1,657 s each on 16 vCPUs (AMD EPYC, Intel Xeon).", "melt and quench of the insulator on the channel with PET-MAD, 10 runs (290 atoms): 1,065 to 2,016 s each on 16 vCPUs (AMD EPYC).", "r²SCAN relaxation of the stack in the DFT code, 10 runs (386 atoms): 234 to 537 s each on 16 vCPUs (Intel Xeon)."]}